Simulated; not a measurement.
{"formula": "Ba6PdAg2N", "space_group": "P2_1/c", "property": "orbital make-up of the electronic states", "method": {"name": "r²SCAN, with Löwdin's projections of the states", "program": "our DFT code", "known_error": "In our tests on 61 crystals, our DFT code and VASP agreed within 0.05 eV on a centre and 1 point on a share nine times in ten, but another choice of orbitals often changes a share by 10 to 60% of itself, and typically moves a centre by 0.1 eV, or by 0.3 for an early metal's d and 0.7 for a metal's p."}, "notes": ["Our DFT code projects the states on free atoms' orbitals, made orthogonal by Löwdin's method, and our own script averages over energy, so counts and shares are approximate.", "A shell's centre is the mean energy of the middle 80% of its filled states, over all its element's atoms, and its marks are the means around their 10% and 90% points. Its count includes its share of the bonds, so a formally empty shell has one too.", "What a shell has below the lowest energy that is counted, as in the 2s bands of N, O and F, is left out, so its count can be short.", "Energies are from the Fermi level, and states are counted down to −12 eV, or −17 for Ba 5p. A shell may have gaps between its marks, so its centre is a mean and needn't be a level. Weight in a distant band can pull a mark far out, and the centre too.", "Densities of states are of both spins, and are converged to about 5%, except beside narrow peaks and in dips. Those at the Fermi level are averaged over about 0.1 eV, so beside a steep edge they take in its tail.", "The rest of the states lies in shells that aren't named, such as most elements' outer s, or in no orbital, as between the atoms. Most metals' empty p shells aren't projected on, so their neighbours' counts and shares take in part of that weight.", "The empty d shell of Ba is projected on for the shares, and not for the counts.", "The d shell of Ba is wide enough to take in part of the neighbours' states, so its weight at the Fermi level can be too high.", "These states are calculated without spin–orbit coupling, which would split Ba 5p."], "structure": {"cell": {"a": 7.77, "b": 8.413, "c": 13.69, "beta": 124.18}, "sites": [["Ba", "4e", 0.1576, 0.1759, 0.4501], ["Ba", "4e", 0.2751, 0.7088, 0.4467], ["Ba", "4e", 0.3715, 0.0265, 0.2677], ["Pd", "2a", 0, 0, 0], ["Ag", "4e", 0.2135, 0.086, 0.7491], ["N", "2d", 0.5, 0, 0.5]], "relaxed_in": "r²SCAN", "starting_structure": "a calculated one from the Alexandria database"}, "values": {"filled_shells": {"Ba 5p": {"electrons_per_atom": 6.0, "centre_eV": -14.12, "lower_mark_eV": -14.5, "upper_mark_eV": -13.7}, "Pd 4d": {"electrons_per_atom": 9.7, "centre_eV": -2.77, "lower_mark_eV": -2.9, "upper_mark_eV": -2.6}, "Ag 4d": {"electrons_per_atom": 9.9, "centre_eV": -4.8, "lower_mark_eV": -4.9, "upper_mark_eV": -4.7}, "N 2p": {"electrons_per_atom": 4.8, "centre_eV": -1.73, "lower_mark_eV": -2.4, "upper_mark_eV": -1.0}}, "states_at_the_fermi_level_per_eV_per_atom": 0.71, "mean_states_per_eV_per_atom_in_ranges_from_the_fermi_level": {"−1.5 to 0 eV": 0.46, "−0.3 to 0 eV": 0.79, "0 to 0.3 eV": 0.65, "0 to 1.5 eV": 0.94}, "shares_at_the_fermi_level_percent": {"Ba 5d": 65, "N 2p": 3, "Pd 4d": 1, "Ag 4d": 1, "the rest": 31}, "states_at_the_fermi_level_per_eV_per_atom_of_its_element": {"Ba 5d": 0.76, "Pd 4d": 0.055, "Ag 4d": 0.021, "N 2p": 0.19}}, "ground_state": {"method": "r²SCAN", "program": "our DFT code", "energy_above_hull_meV_per_atom": 69, "magnetic_order": "none"}, "notes_on_the_results": {"notes": ["Within 1.5 eV of the Fermi level the density of states, per eV and atom and averaged over about 0.1 eV, is highest (1.39) at +1.30 eV. Within 1.5 eV of the Fermi level it is lowest (0.12) at −0.90 eV."]}, "run_times": {"this_property": ["Our DFT code, r²SCAN single point with density of states, 2 runs (20 atoms, 100 k-points, 432-point k-mesh for the density of states): 2.1 to 4.4 min each on 16 vCPUs (Intel Xeon).", "Of these, the runs added for the analysis of the shells (methods run: r²SCAN) used 34 vCPU-minutes.", "Of these, the runs added for the analysis of the Fermi level (methods run: r²SCAN) used 70 vCPU-minutes.", "A calculation may also rest on runs that weren't added for it."]}}